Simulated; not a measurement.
{"series": "Crystals in P6/mmm with 1 Sr and 2+3 X in the primitive cell (further candidates)", "what_changes": "the element X, and at times its site or the structure's type", "about": "These values are gathered from the members' own records, and the series may have further members that aren't given here. A pair of members is compared in the methods that have both. The methods disagree on it if two put it in opposite orders, each by more than any stated margin, and it's otherwise too close to tell if one is within that margin. Signs are counted likewise. A percentage is null where the mean size is within the margin. Agreement between methods doesn't show that they're right.", "quantities": [{"quantity": "the mean ρλ at 295 K, in 1e-16 Ω m²", "methods_and_checks": ["Plane-wave PAW DFT, on perfect crystals, each at its functional's own 0 K lattice."], "members": [{"member": "SrCu5 (space group P6/mmm)", "r²SCAN": 10.7, "PBEsol": 10.2, "RPBE": 11.4, "r²SCAN with spin–orbit coupling": 10.8, "LAK": 10.6, "TASK": 11.1, "HSE06": 10.8}, {"member": "SrPd5 (space group P6/mmm)", "note": "In HSE06 the program warned of a possible lower state, with a gap or unpaired spins, though true metals can get that warning too. A search of the primitive cell found one 9.3 meV an atom lower, with moments of up to 0.30 µB. All other HSE06 values here are of the higher state. In HSE06 the lower one's mean ρλ is 15.1e-16 Ω m², or 1.33 times the higher one's. Hybrids tend to overstate metals' magnetism, and no finer mesh was tried, so the real crystal may have no such state.", "r²SCAN": 10.3, "PBEsol": 9.81, "RPBE": 10.7, "r²SCAN with spin–orbit coupling": 10.5, "LAK": 10.7, "TASK": 10.5, "HSE06": 11.3}, {"member": "SrAg5 (space group P6/mmm)", "r²SCAN": 11.8, "PBEsol": 11.7, "RPBE": 12.6, "r²SCAN with spin–orbit coupling": 12.0, "LAK": 11.5, "TASK": 12.4, "HSE06": 11.8}, {"member": "SrAu5 (space group P6/mmm)", "r²SCAN": 12.9, "PBEsol": 14.0, "RPBE": 12.9, "r²SCAN with spin–orbit coupling": 14.6, "LAK": 12.4, "TASK": 12.2, "HSE06": 13.1}], "agreement": {"margin": 0.05, "all methods": {"on_each_member's_sign": {"agree": 4, "disagree": 0}, "on_each_pair's_order": {"agree": 4, "disagree": 2}}, "PBEsol against r²SCAN": {"on_each_member's_sign": {"agree": 4, "disagree": 0}, "on_each_pair's_order": {"agree": 6, "disagree": 0}, "mean_difference": 0.0025, "mean_absolute_difference_as_percent_of_the_mean_size": 4.8, "mean_absolute_difference_in_changes_between_members_as_percent_of_their_mean_size": 58.3}, "RPBE against r²SCAN": {"on_each_member's_sign": {"agree": 4, "disagree": 0}, "on_each_pair's_order": {"agree": 6, "disagree": 0}, "mean_difference": 0.475, "mean_absolute_difference_as_percent_of_the_mean_size": 4.2, "mean_absolute_difference_in_changes_between_members_as_percent_of_their_mean_size": 30.3}, "r²SCAN with spin–orbit coupling against r²SCAN": {"on_each_member's_sign": {"agree": 4, "disagree": 0}, "on_each_pair's_order": {"agree": 6, "disagree": 0}, "mean_difference": 0.55, "mean_absolute_difference_as_percent_of_the_mean_size": 4.8, "mean_absolute_difference_in_changes_between_members_as_percent_of_their_mean_size": 53.9}, "LAK against r²SCAN": {"on_each_member's_sign": {"agree": 4, "disagree": 0}, "on_each_pair's_order": {"agree": 5, "disagree": 1}, "mean_difference": -0.125, "mean_absolute_difference_as_percent_of_the_mean_size": 2.8, "mean_absolute_difference_in_changes_between_members_as_percent_of_their_mean_size": 32.6}, "TASK against r²SCAN": {"on_each_member's_sign": {"agree": 4, "disagree": 0}, "on_each_pair's_order": {"agree": 5, "disagree": 1}, "mean_difference": 0.125, "mean_absolute_difference_as_percent_of_the_mean_size": 4.2, "mean_absolute_difference_in_changes_between_members_as_percent_of_their_mean_size": 46.1}, "HSE06 against r²SCAN": {"on_each_member's_sign": {"agree": 4, "disagree": 0}, "on_each_pair's_order": {"agree": 5, "disagree": 1}, "mean_difference": 0.325, "mean_absolute_difference_as_percent_of_the_mean_size": 2.8, "mean_absolute_difference_in_changes_between_members_as_percent_of_their_mean_size": 34.8}}}, {"quantity": "the bulk's mean phonon-limited resistivity at 295 K, in µΩ cm", "methods_and_checks": ["Plane-wave PAW DFT, on perfect crystals, each at its functional's own 0 K lattice. The linearised Boltzmann equation was solved with harmonic phonons and their couplings from density-functional perturbation theory. It leaves out thermal expansion, anharmonicity, defects, and scattering by other electrons or by spins. A mean resistivity is that of the mean conductivity. A mean free path is the Fermi surface's ρλ over the resistivity, unless it's weighted by the current. This method missed its lab check. At room temperature the main method differed from the measured phonon-limited resistivities of 10 compounds by a factor of 1.6 on average (7 too low). Studies of one compound can differ by 70%. It differed from 16 less certain values, most of which include defects' resistance, by a factor of 1.9 on average (15 too low)."], "members": [{"member": "SrCu5 (space group P6/mmm)", "r²SCAN": 10.2, "PBEsol": 10.4, "RPBE": 9.29, "r²SCAN with spin–orbit coupling": 10.3}, {"member": "SrPd5 (space group P6/mmm)", "r²SCAN": 20.1, "PBEsol": 17.9, "RPBE": 21.8, "r²SCAN with spin–orbit coupling": 21.4}, {"member": "SrAg5 (space group P6/mmm)", "r²SCAN": 7.27, "PBEsol": 6.64, "RPBE": 7.99, "r²SCAN with spin–orbit coupling": 7.45}, {"member": "SrAu5 (space group P6/mmm)", "r²SCAN": 14.6, "PBEsol": 11.8, "RPBE": 15.4, "r²SCAN with spin–orbit coupling": 18.8}], "agreement": {"margin": 0.05, "all methods": {"on_each_member's_sign": {"agree": 4, "disagree": 0}, "on_each_pair's_order": {"agree": 6, "disagree": 0}}, "PBEsol against r²SCAN": {"on_each_member's_sign": {"agree": 4, "disagree": 0}, "on_each_pair's_order": {"agree": 6, "disagree": 0}, "mean_difference": -1.36, "mean_absolute_difference_as_percent_of_the_mean_size": 11.2, "mean_absolute_difference_in_changes_between_members_as_percent_of_their_mean_size": 24.6}, "RPBE against r²SCAN": {"on_each_member's_sign": {"agree": 4, "disagree": 0}, "on_each_pair's_order": {"agree": 6, "disagree": 0}, "mean_difference": 0.578, "mean_absolute_difference_as_percent_of_the_mean_size": 7.9, "mean_absolute_difference_in_changes_between_members_as_percent_of_their_mean_size": 18.4}, "r²SCAN with spin–orbit coupling against r²SCAN": {"on_each_member's_sign": {"agree": 4, "disagree": 0}, "on_each_pair's_order": {"agree": 6, "disagree": 0}, "mean_difference": 1.45, "mean_absolute_difference_as_percent_of_the_mean_size": 11.1, "mean_absolute_difference_in_changes_between_members_as_percent_of_their_mean_size": 31.3}}}, {"quantity": "the mean resistivity of a 10 nm square line with diffuse walls at 295 K, in µΩ cm", "methods_and_checks": ["Plane-wave PAW DFT, on perfect crystals, each at its functional's own 0 K lattice. Each film or square line is a flawless single crystal at 295 K, with the bulk's bands, and with walls that are assumed to scatter every electron diffusely. Grain boundaries, liners, surface states and confinement are left out, so the narrowest widths only show that model's limit. It's solved in the relaxation-time approximation, in which each state takes the transport time of the nearest patch of the Fermi surface in the bulk's full Boltzmann solution for scattering by phonons. A mean is over 192 evenly spread orientations, as for long grains in series. This model passed its lab check on elemental metals' films. With diffuse faces the main method differed from 16 measured rises in resistivity of thin single-crystal films, of 6 elemental metals and nearly all from one laboratory, by 39% on average (12 too low), where our limit for passing is 50%, and gave about half of the one magnet's. It differed from 12 less certain values by a factor of 1.5 on average. An earlier study of this model missed a stricter limit on more films. Lines are unchecked. No compound has a firm check."], "members": [{"member": "SrCu5 (space group P6/mmm)", "r²SCAN": 24.1, "PBEsol": 22.8, "RPBE": 24.0, "r²SCAN with spin–orbit coupling": 24.2}, {"member": "SrPd5 (space group P6/mmm)", "r²SCAN": 31.9, "PBEsol": 28.9, "RPBE": 34.0, "r²SCAN with spin–orbit coupling": 33.6}, {"member": "SrAg5 (space group P6/mmm)", "r²SCAN": 21.3, "PBEsol": 20.0, "RPBE": 23.1, "r²SCAN with spin–orbit coupling": 21.6}, {"member": "SrAu5 (space group P6/mmm)", "r²SCAN": 32.7, "PBEsol": 31.2, "RPBE": 32.0, "r²SCAN with spin–orbit coupling": 40.2}], "agreement": {"margin": 0.2, "all methods": {"on_each_member's_sign": {"agree": 4, "disagree": 0}, "on_each_pair's_order": {"agree": 5, "disagree": 1}}, "PBEsol against r²SCAN": {"on_each_member's_sign": {"agree": 4, "disagree": 0}, "on_each_pair's_order": {"agree": 6, "disagree": 0}, "mean_difference": -1.78, "mean_absolute_difference_as_percent_of_the_mean_size": 6.5, "mean_absolute_difference_in_changes_between_members_as_percent_of_their_mean_size": 12.6}, "RPBE against r²SCAN": {"on_each_member's_sign": {"agree": 4, "disagree": 0}, "on_each_pair's_order": {"agree": 5, "disagree": 1}, "mean_difference": 0.775, "mean_absolute_difference_as_percent_of_the_mean_size": 4.3, "mean_absolute_difference_in_changes_between_members_as_percent_of_their_mean_size": 24.5}, "r²SCAN with spin–orbit coupling against r²SCAN": {"on_each_member's_sign": {"agree": 4, "disagree": 0}, "on_each_pair's_order": {"agree": 6, "disagree": 0}, "mean_difference": 2.4, "mean_absolute_difference_as_percent_of_the_mean_size": 8.7, "mean_absolute_difference_in_changes_between_members_as_percent_of_their_mean_size": 56.2}}}]}